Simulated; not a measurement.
{"formula": "ZrIr", "space_group": "Cmcm", "property": "surface energy and work function", "of": {"face": "(0 2 1)", "termination": "ZrIr, with Zr at 0.93 Å beneath it as cut"}, "method": {"name": "r²SCAN on a slab", "program": "dft", "known_error": "In our r²SCAN tests, work functions were 0.2 eV too low on average and up to 0.7 (37 faces of 16 crystals), and five elements' mean surface energies within 21% of measurement; compounds' are untested."}, "notes": ["The surface stress is rough: in our test on one face of a metal, it went from 0.8 to 1.9 N/m with the mesh and the thickness.", "The slab is bare and stoichiometric. A learned potential (PET-OMat) chose its cut and starting positions, from which r²SCAN relaxed it. A reconstruction may have been missed, and no other thickness was tried.", "The values leave out spin–orbit coupling."], "values": {"surface_energy_J_per_m2": 2.34, "work_function_eV": 3.65, "tensile_surface_stress_averaged_over_directions_N_per_m": 0.9, "outer_atoms_move_out_from_slab_middle_A": {"Zr": -0.32, "Ir": -0.18}}, "structure": {"cell": {"a": 3.412, "b": 19.725, "c": 4.35}, "sites": [["Zr", "4c", 0, 0.0611, 0.25], ["Zr", "4c", 0, 0.8049, 0.25], ["Ir", "4c", 0, 0.4435, 0.25], ["Ir", "4c", 0, 0.6679, 0.25]], "relaxed_in": "r²SCAN", "starting_structure": "a calculated one from the Materials Project", "slab": {"atoms": 24, "thickness_A": 11.9, "surface_cell": {"a": 3.41, "b": 10.91, "gamma": 99.0}}}, "ground_state": {"method": "r²SCAN", "program": "dft", "energy_above_hull_meV_per_atom": 0, "magnetic_order": "none"}, "notes_on_the_results": {"notes": ["The cut breaks 32.6 Zr–Ir (2.77 to 3.22 Å), 13.6 Zr–Zr (3.25 to 3.51 Å) and 8.2 Ir–Ir (3.09 to 3.11 Å) bonds per nm², for the two new faces together."]}, "run_times": {"this_property": ["The learned potential PET-OMat, first guess at the structure, which DFT may not use (8 atoms): 8 s on 4 vCPUs (Intel Xeon).", "The learned potential PET-OMat, screening and relaxations of candidate slabs, 4 runs (at most 112 atoms): from 19 s (1 face) to 1.7 min (14 faces) on 16 vCPUs, summing to 2.9 min.", "r²SCAN relaxation in a fixed cell, 3 runs (cell with vacuum): from 21 s (16 atoms, 99 k-points, 5 steps) to 86 s (24 atoms, 44 k-points, 7 steps) on 16 vCPUs (AMD EPYC), summing to 2.9 min.", "r²SCAN single point, 6 runs: from 19 s (8 atoms, 1,440 k-points) to 47 s (24 atoms, 96 k-points, cell with vacuum) on 16 vCPUs (AMD EPYC), summing to 3.4 min.", "Together these used 2.5 vCPU-hours.", "These runs were for 3 cuts of its faces together."]}}